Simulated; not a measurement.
{"material": "amorphous Sb₂₂As₂₀S₃₂Se₂₆", "nominal_atomic_percent": {"As": 20.0, "S": 32.0, "Sb": 22.0, "Se": 26.0}, "how_its_cells_were_made": "A learned potential (a NEP) cooled 6 melts of about 100 atoms (starting temperature 1200 K) at 0.7 K/ps, under 0.3 GPa, and another, PET-MAD, annealed them. VASP, in r²SCAN+rVV10 without spin, then relaxed each glass's atoms and volume at 0 K. The melts were cooled under a load, which was chosen to bring six trial glasses near their measured densities. So fast a quench leaves more disorder than a real glass has, and the composition may really crystallise or unmix.", "cell": "Number 6 of 6. One cell's values scatter about the glass's.", "atoms_in_the_cell": {"As": 20, "S": 32, "Sb": 22, "Se": 26}, "structure": {"method": "A learned potential's quench, last relaxed in r²SCAN+rVV10 by our DFT code.", "cubic_cell_side_angstrom": 14.123, "positions_angstrom": {"As": [[9.49, 4.73, 3.27], [7.7, 10.1, 13.23], [13.8, 9.53, 8.82], [10.54, 10.69, 9.91], [7.62, 4.18, 5.95], [12.52, 8.67, 0.76], [11.83, 9.44, 4.23], [3.47, 0.55, 0.74], [9.43, 7.98, 1.81], [3.7, 11.62, 9.25], [4.2, 4.86, 5.17], [5.98, 10.76, 9.92], [5.53, 9.64, 12.08], [7.35, 12.74, 10.44], [13.05, 12.18, 5.9], [6.44, 7.64, 10.82], [9.47, 12.97, 5.3], [13.84, 2.51, 7.36], [10.42, 2.95, 1.74], [11.53, 1.52, 4.41]], "S": [[14.03, 12.56, 11.42], [9.49, 8.81, 10.5], [12.08, 4.22, 0.83], [0.48, 1.08, 8.98], [12.87, 4.07, 4.67], [13.78, 10.19, 5.04], [6.17, 1.25, 12.43], [10.94, 13.52, 3.67], [3.22, 13.42, 10.54], [1.2, 8.53, 7.47], [1.53, 9.37, 2.19], [3.17, 8.13, 13.53], [7.84, 6.81, 12.4], [5.54, 3.59, 6.59], [5.45, 5.68, 0.69], [10.89, 11.58, 6.41], [2.8, 5.78, 6.51], [10.76, 5.54, 6.66], [7.95, 0.61, 1.68], [1.49, 2.1, 6.03], [1.0, 7.13, 10.93], [4.8, 9.13, 7.3], [13.55, 9.52, 13.06], [1.51, 1.65, 0.36], [3.25, 13.18, 6.24], [8.4, 5.99, 1.77], [8.47, 8.33, 6.96], [4.6, 10.54, 4.03], [7.66, 3.49, 3.78], [9.26, 1.87, 10.52], [0.07, 4.02, 12.31], [2.35, 11.88, 13.59]], "Sb": [[5.44, 12.03, 5.84], [10.11, 7.17, 8.55], [14.02, 11.83, 13.77], [6.84, 2.21, 10.25], [3.46, 10.12, 0.82], [6.4, 7.16, 7.36], [1.09, 1.71, 12.03], [11.9, 13.73, 11.09], [13.07, 6.24, 6.09], [2.76, 7.82, 9.27], [10.2, 3.42, 8.65], [3.7, 8.53, 5.15], [8.78, 12.4, 1.62], [0.01, 5.14, 10.02], [0.79, 3.07, 3.84], [3.78, 0.8, 4.55], [11.54, 3.41, 12.69], [3.4, 4.35, 0.61], [6.41, 4.85, 12.75], [3.05, 1.13, 8.9], [8.39, 0.72, 13.37], [1.28, 7.39, 0.77]], "Se": [[5.81, 6.85, 4.72], [2.48, 5.83, 2.55], [12.08, 0.87, 13.36], [13.49, 1.0, 3.16], [11.84, 10.58, 2.04], [12.73, 7.24, 3.69], [13.88, 11.86, 8.15], [4.76, 5.9, 10.98], [8.96, 3.3, 13.95], [8.41, 5.24, 9.23], [11.72, 5.88, 10.53], [12.06, 0.95, 6.79], [11.98, 8.72, 7.37], [6.39, 0.08, 8.79], [3.2, 2.83, 10.94], [8.29, 11.3, 3.97], [8.71, 2.26, 6.85], [6.17, 14.0, 4.34], [2.45, 10.07, 10.6], [4.66, 2.42, 1.82], [6.75, 12.15, 14.07], [7.36, 9.14, 1.3], [10.43, 11.8, 12.09], [10.48, 8.04, 13.78], [2.69, 13.47, 2.67], [9.02, 12.19, 8.77]]}}, "density": {"method": "The volume that VASP's r²SCAN+rVV10 gave after the learned potential's quench.", "known_error": "It was about 4% under the measured density in 32 chalcogenide glasses and films.", "g_per_cm3": 4.28}, "thermal_conductivity": {"method": "Calculated by the harmonic theory of Allen and Feldman, in r²SCAN+rVV10 without spin, by our plane-wave PAW DFT code. That relaxed the cell's atoms again at its volume, to 0.003 eV/Å, and found its force constants by perturbation theory, at 300 eV and Γ. They were interpolated to 4×4×4 wavevectors, with the long-ranged forces of the Born charges. A mode's diffusivity sums its couplings to the others by the heat flux, and we gave that sum's delta function a Gaussian's standard deviation of 0.43 meV, which is four spacings of the lower half of the modes. The modes have Bose–Einstein statistics, and the structure is frozen at every temperature. Anharmonicity, the long free paths of sound waves, any electrons' heat and a film's interfaces are left out.", "known_error": "It usually reads low, and it failed its check on changes. For about 35 chalcogenide glasses and films at room temperature, it gave a median of about 0.75 of the measured value, and 0.6 to 1.15 for eight in ten. Most bulk selenides read about 0.7, as did Ge₂Sb₂Te₅, the best-measured film, while one laboratory's films and two Te-rich glasses mostly read high. It followed the changes among bulk Ge–Ga–Se glasses, but among like tellurides it did worse than assuming none. Other temperatures are unchecked, and many such glasses soften or crystallise below 600 K.", "at_300_k_w_per_m_k": 0.168, "along_x_y_and_z_at_300_k_w_per_m_k": [0.163, 0.195, 0.148], "by_temperature_w_per_m_k": {"100 K": 0.149, "150 K": 0.159, "200 K": 0.164, "250 K": 0.167, "300 K": 0.168, "400 K": 0.17, "500 K": 0.171, "600 K": 0.171}}, "dielectric_response": {"method": "Perturbation theory in r²SCAN+rVV10 by our DFT code, on one shifted k-point, with the ions' part from the harmonic modes at Γ. One soft mode can dominate that part in a cell.", "known_error": "These weren't checked against measurements, and defect levels in a quenched cell's gap can inflate them. In 99 chalcogenide cells the electronic constant was a median 6% above that of a method in VASP, and the static one 9%. In this cell, the program warned that the k-points may be too few for this response.", "electronic_dielectric_constant": 9.11, "static_dielectric_constant": 16.3, "mean_born_charges_e": {"As": 1.53, "S": -1.78, "Sb": 3.06, "Se": -1.57}}, "run_times": ["r²SCAN+rVV10 relaxation, perturbation theory with a field and Allen–Feldman sums in our DFT code (100 atoms): 814 s on 16 vCPUs (AMD EPYC)."]}